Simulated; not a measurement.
{"formula": "CrN", "space_group": "P6_3/mmc", "property": "magnetocrystalline anisotropy and orbital moments", "method": {"name": "r²SCAN with spin–orbit coupling, in the projected form, by second variation, summed by tetrahedra, without the spins' canting", "program": "dft", "known_error": "On 20 ferromagnetic metals in our tests, given their measured structures and orders, it had the measured easy direction for 16 and the anisotropy constant within a factor of two for 10, but another order can reverse its sign. r²SCAN has no unique form for spins that can tilt. On 60 random magnets with small cells, in the DFT code but with smearing, older PAW data and coarser k-meshes, the spin–orbit part in its multicollinear form, which we trust less, differed from the projected form's by a median of 21%, and had the other sign for 6."}, "notes": ["The anisotropy is for 0 K, and includes the dipolar energy. We haven't tested the orbital moments against measurements.", "The remaining notes are on the crystal's structure and ground state.", "r²SCAN can give a metal moments that are too large, or that the real one lacks, and can choose the wrong order."], "caution": "The crystal's structure or ground state is in some doubt; see the notes after the results.", "values": {"anisotropy_constant_MJ_per_m3": -2.07, "anisotropy_energy_meV_per_magnetic_atom": -0.23, "easy_plane_at_right_angles_to": "c", "direction_is_clear_of_the_k_point_error": true, "orbital_moments_μB": {"spins along c": {"Cr1": -0.019, "Cr2": -0.006}, "spins along a": {"Cr1": -0.016, "Cr2": -0.024}}}, "structure": {"cell": {"a": 2.819, "c": 10.211}, "sites": [["Cr", "2a", 0, 0, 0], ["Cr", "2b", 0, 0, 0.25], ["N", "4f", "1/3", "2/3", 0.1231]], "relaxed_in": "r²SCAN", "starting_structure": "a guess, made by putting other elements into another crystal's structure, and relaxing or resizing it with learned potentials"}, "ground_state": {"method": "r²SCAN", "program": "dft", "energy_above_hull_meV_per_atom": 223, "magnetic_order": "antiferromagnetic"}, "notes_on_the_results": {"notes": ["In the calculated order, spins are opposed in all of the Cr1–Cr2 pairs at 2.55 Å and in 2/3 of the Cr1–Cr1 pairs at 2.82 Å. An element's sites are numbered as they come in the structure. The real crystal's pattern can be another.", "Spin–orbit coupling is added to the collinear state by second variation. In r²SCAN the spin moments within atomic spheres are Cr1 ±2.19, Cr2 ±1.99 μB.", "The spins lie in the plane at right angles to c. Along c they cost 0.227 meV per magnetic atom more, so K = −2.07 MJ/m³. The order has less symmetry than the crystal, and this is for the domain whose spins are reversed by the shortest step along [110] and kept by that along a.", "In meV per magnetic atom, the energy along a less that along c is made of −0.185 from spin–orbit coupling in second variation with smearing, +0.000 from removing the smearing and −0.041 from the dipolar fields between the atoms (without a sample's shape). Half the change in each element's spin–orbit energy is Cr −0.188, N +0.002. That splits what two elements cause together equally between them, and would add up to the first part if second order were exact.", "Orbital moments are means over a site's atoms, projected on orthogonalised (Löwdin) atomic orbitals, in second variation, and positive where parallel to the atom's spin.", "The dipolar part is summed over the spin density of the run without spin–orbit coupling. It leaves out each atom's field on itself, taking an atom to be all the points that lie nearest to it. With touching spheres as the atoms, it would be −0.046 meV per magnetic atom, in place of −0.041.", "In its projected form, r²SCAN sees the spin density only along the direction that is being tested, so a tilt of the spins away from that direction has no exchange field. Symmetry lets the spins cant when they lie along some of these directions. The projected form leaves out the energy of that canting, which can exceed the whole anisotropy, and reverse its sign.", "The finest k-mesh has 2,048 points. The directions' energies are summed on it by tetrahedra, which have no smearing but converge more slowly with the k-mesh. The density, the spin and orbital moments and the elements' shares have a Gaussian smearing of 0.1 eV. The PAW data and the cutoff, of 561 eV, are the defaults of the DFT code.", "The remaining notes are on the crystal's structure and ground state.", "The crystal lies 223 meV per atom above another structure of this formula, a measured one (COD 9016422) in space group Fm-3m.", "In its magnetic order, a distortion strains the crystal by up to 2.6% and shifts atoms by up to 0.04 Å, which is averaged out in the structure that is given.", "The ground state's bands, in r²SCAN, touch or overlap only slightly, and that functional can close a real gap."]}, "run_times": {"this_property": ["r²SCAN single point (16 atoms, 256 k-points, spin-polarised): 37 s on 4 vCPUs (Intel Xeon).", "NumPy and SciPy, dipolar sum over the spin density: 15 s on 4 vCPUs (Intel Xeon).", "r²SCAN single point with force-theorem magnetic anisotropy, continued from the converged state, 2 runs (16 atoms, 256 k-points, spin-polarised): 2.0 min and 7.8 min (2,048-point k-mesh for the non-self-consistent bands) on 4 vCPUs (Intel Xeon).", "Together these used 42 vCPU-minutes."]}}